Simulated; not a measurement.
{"formula": "DyOF", "space_group": "R-3m", "property": "point defect", "of": {"defect": "Mg on Dy's site"}, "method": {"name": "HSE06 supercell at one k-point, with the atoms held where r²SCAN left them after a search in PBEsol, and corrected for its size", "program": "VASP 6.6.1, with our DFT code for the band gap and the permittivities, and pydefect 0.10.1 for the correction", "known_error": "Only two deep acceptors' levels were checked, which were 0.06 and 0.13 eV deeper than measured; it binds localised holes less deeply than our study in r²SCAN, by up to 2 eV in the widest gaps."}, "notes": ["Charges from +1 to −1 were calculated, in a supercell of 66 atoms whose images lie 10.0 Å apart. There, at one mean-value k-point, away from Γ, VASP relaxed eight defect structures with PBEsol, and then, with r²SCAN, the best at each charge that the defect held. A relaxation stops, often at its first step in the second functional, once it is predicted to gain under 4 meV more in the first or 8 meV in the second, and that gain is counted. One that runs out of steps may have up to 50 meV left. The size correction (after Kumagai and Oba) uses a static permittivity of 11.8 to 12.5 by axis.", "Only the nearest neighbours are listed, so longer bonds may be left out.", "The remaining notes are on the crystal's structure and ground state.", "Dy is calculated as trivalent, with its 4f electrons held in the core, so their moment and levels are left out. Its PAW file is pslibrary's, regenerated with an added f projector that was set by agreement with VASP.", "The gap in r²SCAN is usually too narrow, but the 4f levels that are left out, above all Pr's and Tb's, can really lie inside a wide gap, and make the real one narrower still."], "caution": "Some of these results are doubtful; see the notes after them.", "structure": {"cell": {"a": 3.789, "c": 18.845}, "sites": [["Dy", "6c", 0, 0, 0.2417], ["O", "6c", 0, 0, 0.1213], ["F", "6c", 0, 0, 0.3696]], "relaxed_in": "r²SCAN", "starting_structure": "a calculated one from the Materials Project"}, "values": {"host_band_gap_eV": 6.66, "stable_charges": [0, -1], "further_charges_may_be_stable": true, "transition_levels": [{"charges": "0/-1", "above_valence_band_eV": 1.01, "below_conduction_band_eV": 5.65}]}, "ground_state": {"method": "r²SCAN", "program": "our DFT code", "energy_above_hull_meV_per_atom": 0, "magnetic_order_without_4f_moments": "none"}, "notes_on_the_results": {"notes": ["VASP then ran HSE06 on two of the defect's structures and on the perfect cell, with the atoms held. Those are the states that were stable in r²SCAN or might become so, and the hybrid hasn't tested any other charge. The valence-band top is the perfect cell's highest level, moved by r²SCAN's step from its k-point to the true top, and the gap of 6.7 eV is HSE06's by our DFT code. The 4f electrons of Dy are held in the core, so any band edge, level or trapping that they would bring is left out.", "As the Fermi level rises through the gap, the defect's charge goes from 0 to −1. (0/−1) lies 1.01 eV above the valence-band top and 5.65 eV below the conduction-band bottom. No positive state was found to be stable in the gap (but no starting structure put a second hole into the first one's distortion).", "Counting from the valence-band top, the study from r²SCAN's energies, in the same gap, has (0/−1) at 1.62 eV. That study's energy at a charge of 0 isn't plain r²SCAN's, whose self-interaction tends to spread a carrier. The trapped hole's energy is taken from its orbital, as calculated in the same structure without that carrier.", "At a charge of −1, it has 4 O at 2.11 Å, where Dy had 4 O at 2.26 Å and 4 F at 2.42 Å (of which 4 F are now 2.72 Å away), and lies 0.3 Å off the site. At a charge of 0, with one unpaired electron and 69% of the atoms' spin on one O, it has 4 O at 2.13 to 2.54 Å and 4 F at 2.17 to 2.51 Å, where Dy had 4 O at 2.26 Å and 4 F at 2.42 Å.", "With self-interaction taken out, the study in r²SCAN traps a hole 1.62 eV from the valence-band top, at a charge of 0. Methods can differ by half an eV or more on such a carrier, even on one structure.", "HSE06 often makes so wide a gap too narrow, by a few tenths of an eV or, in the widest, by over 2 eV, so levels may lie further from one edge or both than is given, and one just inside the true gap may be missed."]}, "run_times": {"this_property": ["Our DFT code, r²SCAN single point (6 atoms, 108 k-points): 5 s on 4 vCPUs (Intel Xeon).", "Our DFT code, HSE06 single point with band energies (6 atoms, 64 k-points, bands at 2 k-points): 18 s on 16 vCPUs (AMD EPYC).", "Our DFT code, r²SCAN single point with band energies (6 atoms, 256 k-points, bands at 4 k-points): 9 s on 4 vCPUs (AMD EPYC).", "Our DFT code, r²SCAN DFPT Γ-point phonons, permittivity and Born charges with their ground state (6 atoms, 108 k-points): 36 s on 4 vCPUs (AMD EPYC 9R45).", "pydefect, finite-size charge corrections, 17 runs: 2 to 3 s each on 4 vCPUs, summing to 38 s.", "Its runs, timed or not, include those on the perfect crystal, and the semilocal search for the defect's structures."]}}